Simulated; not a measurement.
{"formula": "Ba6AsP3", "space_group": "R3", "property": "Seebeck coefficient against doping and temperature", "of": {"carriers": "holes"}, "method": {"name": "Boltzmann equation at a constant relaxation time, on r²SCAN's bands with spin–orbit coupling and without rVV10", "program": "The DFT code and BoltzTraP2 26.3.1", "known_error": "In our only tests with gaps over 1 eV in r²SCAN, on three oxides and TiCoSb, whose gaps reach 2.2 eV, it fell short of all 14 measured coefficients, typically by a third."}, "notes": ["BoltzTraP2 interpolated the bands from 153 k-points that symmetry leaves distinct, and misses further points near the edges by about 2 meV.", "Each mass is that of one parabolic band with as many holes and the same conductivity or Seebeck coefficient. Those are of the holes alone, and count the undoped crystal's own among them.", "The values without an axis are for grains of all orientations side by side.", "While one sign of carrier conducts, the coefficient depends on how the relaxation time changes with energy, and not on its length. The second set of values has scattering in proportion to the density of states, which in doped crystals missed measurements by more, nearly always falling short, and sometimes had the wrong sign.", "Doping only moves the Fermi level in the static crystal's bands, which is crude at 10²¹ per cm³. Phonon drag and polarons are left out, and whether the crystal can be so doped or so heated isn't calculated."], "caution": "Some of these results are doubtful; see the notes after them.", "structure": {"cell": {"a": 8.194, "c": 21.343}, "sites": [["Ba", "9b", 0.0035, 0.7058, 0], ["Ba", "9b", 0.0102, 0.2955, 0.5011], ["As", "3a", 0, 0, 0.1093], ["P", "3a", 0, 0, 0.396], ["P", "3a", 0, 0, 0.6068], ["P", "3a", 0, 0, 0.8975]], "relaxed_in": "r²SCAN+rVV10", "starting_structure": "a calculated one from the Alexandria database"}, "values": {"net_doping_per_cm3": [1e+18, 1e+19, 1e+20, 1e+21], "seebeck_coefficient_microvolt_per_K": {"300 K": [706, 507, 310, 121], "600 K": [774, 576, 378, 183], "900 K": [449, 610, 416, 220]}, "seebeck_coefficient_with_scattering_by_density_of_states_microvolt_per_K": {"300 K": [663, 465, 270, 89], "600 K": [734, 542, 345, 152], "900 K": [-677, 317, 386, 194]}, "seebeck_coefficient_by_axis_microvolt_per_K": {"a": {"300 K": [701, 503, 306, 117], "600 K": [770, 572, 374, 179], "900 K": [492, 607, 412, 216]}, "c": {"300 K": [714, 516, 318, 129], "600 K": [782, 583, 385, 190], "900 K": [381, 615, 423, 226]}}, "conductivity_over_relaxation_time_1e18_per_ohm_m_s": {"300 K": [0.012, 0.12, 1.2, 9.8], "600 K": [0.0081, 0.081, 0.8, 7.1], "900 K": [0.008, 0.061, 0.6, 5.5]}, "conductivity_over_relaxation_time_by_axis_1e18_per_ohm_m_s": {"a": {"300 K": [0.012, 0.12, 1.2, 9.6], "600 K": [0.0079, 0.078, 0.77, 6.8], "900 K": [0.0073, 0.058, 0.57, 5.2]}, "c": {"300 K": [0.012, 0.12, 1.2, 10], "600 K": [0.0085, 0.085, 0.84, 7.7], "900 K": [0.0092, 0.066, 0.65, 6.1]}}, "undoped_seebeck_coefficient_microvolt_per_K": {"900 K": -526}, "undoped_seebeck_coefficient_with_scattering_by_density_of_states_microvolt_per_K": {"900 K": -587}, "undoped_seebeck_coefficient_by_axis_microvolt_per_K": {"a": {"900 K": -500}, "c": {"900 K": -557}}, "undoped_conductivity_over_relaxation_time_1e18_per_ohm_m_s": {"900 K": 0.012}, "undoped_conductivity_over_relaxation_time_by_axis_1e18_per_ohm_m_s": {"a": {"900 K": 0.01}, "c": {"900 K": 0.017}}, "undoped_carriers_of_each_sign_per_cm3": {"900 K": 1.6e+17}, "fermi_level_below_the_valence_band_top_eV": {"300 K": [-0.16, -0.1, -0.04, 0.04], "600 K": [-0.37, -0.25, -0.13, 0.0], "900 K": [-0.6, -0.42, -0.24, -0.05]}, "conductivity_mass_in_electron_masses": {"300 K": [2.3, 2.3, 2.4, 2.9], "600 K": [3.5, 3.5, 3.5, 4.0], "900 K": [4.7, 4.7, 4.7, 5.1]}, "seebeck_mass_in_electron_masses": {"300 K": [5.2, 5.2, 5.1, 4.6], "600 K": [4.4, 4.4, 4.4, 4.1], "900 K": [4.0, 4.0, 3.9, 3.8]}, "highest_power_factor_over_relaxation_time_1e10_W_per_m_K2_s": {"300 K": 17, "600 K": 24, "900 K": 27}, "doping_at_that_power_factor_per_cm3": {"300 K": 5e+20, "600 K": 1e+21, "900 K": 1e+21}, "seebeck_coefficient_at_that_power_factor_microvolt_per_K": {"300 K": 179, "600 K": 186, "900 K": 220}, "gap_of_these_bands_eV": 1.14}, "ground_state": {"method": "r²SCAN+rVV10", "program": "dft", "energy_above_hull_meV_per_atom": 70, "magnetic_order": "none"}, "notes_on_the_results": {"notes": ["The undoped crystal's own electrons and holes change the coefficient by 10 μV/K or more up to 10¹⁸ per cm³ at 900 K, and the second set's often at heavier doping and lower temperature too. Those values hang on the gap, and on giving electrons and holes the same relaxation time. r²SCAN usually makes a gap too narrow. HSE06 gives these bands a gap of 1.43 eV.", "The bands have a gap of 1.14 eV, against a gap of 1.15 eV without spin–orbit coupling.", "Within 0.3 eV of their top, the valence bands have maxima at the zone-boundary point k = (0, 0.5, 1) (3 valleys), at a point near k = (0.18, −0.17, 0.05) (one valley, in one spin–orbit branch, 0.06 eV lower), at a point near k = (0, 0.17, 0.08) (one valley, in one spin–orbit branch, 0.08 eV lower), at Γ (one valley, shared by 3 bands of one spin, 0.13 eV lower) and further off at other points. Here k is in the reciprocal axes of the conventional cell. Valleys with a barrier of under 15 meV between them count as one. Where the coupling parts the spins, a valley that is named for a point may lie beside it.", "The undoped values hang on the gap, and the coefficient above all on the assumption that electrons and holes have the same relaxation time. At 300 and 600 K the gap is too wide for the sums to give them.", "The highest power factor is sought among the dopings of 10¹⁷ to 10²¹ per cm³ that give the coefficient the carriers' own sign, and leave the Fermi level within 0.5 eV of the gap. At 900 K it is still rising at one of those limits.", "The remaining notes are on the crystal's structure and ground state.", "At its size, the gap in r²SCAN+rVV10 is typically 20 to 40% too narrow, by our tests, and can be under half the real one."]}, "run_times": {"this_property": ["r²SCAN single point, 2 runs (10 atoms): 10 s (3×3×3 k-mesh) and 20 s (98 k-points) on 4 vCPUs (AMD EPYC).", "r²SCAN single point with band energies, 3 runs (10 atoms, 3×3×3 k-mesh): from 16 s (bands at 15 k-points) to 27 s (bands at 40 k-points) on 4 vCPUs (AMD EPYC), summing to 68 s.", "r²SCAN+SOC single point with band energies, 3 runs (10 atoms, 3×3×3 k-mesh): from 19 s (bands at 18 k-points) to 56 s (bands at 136 k-points) on 16 vCPUs (Intel Xeon), summing to 97 s.", "BoltzTraP2, band interpolation and Boltzmann transport (10 atoms, 36 bands, 153 irreducible k-points): 7 s on 4 vCPUs (Intel Xeon).", "BoltzTraP2, band interpolation and search for valleys (10 atoms, 36 bands, 153 irreducible k-points): 2 s on 4 vCPUs (Intel Xeon).", "Together these used 33 vCPU-minutes."]}}